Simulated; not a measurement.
{"material": "amorphous Hf₆₀Zr₂₈Ti₁₂ oxide", "nominal_atomic_percent": {"Hf": 20.0, "O": 66.67, "Ti": 4.0, "Zr": 9.33}, "how_its_cells_were_made": "The learned potential PET-MAD-S 1.6 cooled 6 melts of about 100 atoms (starting temperature 4100 to 4400 K) at 91 to 98 K/ps, with its pressure corrected to DFT's, to 45% of their starting temperature, and then to 300 K in a few ps. VASP, in r²SCAN+rVV10 without spin, then relaxed each glass's atoms and volume at 0 K. Springs kept the hot anions from pairing. So fast a quench leaves more disorder than a real glass has, and the composition may really crystallise or unmix.", "cell": "Number 5 of 6. One cell's values scatter about the glass's.", "atoms_in_the_cell": {"Hf": 20, "O": 68, "Ti": 4, "Zr": 10}, "structure": {"method": "A learned potential's quench, last relaxed in r²SCAN+rVV10 by our DFT code.", "cubic_cell_side_angstrom": 10.69, "positions_angstrom": {"Hf": [[4.87, 2.56, 4.72], [9.51, 8.29, 6.51], [3.22, 3.4, 7.52], [0.06, 6.48, 3.85], [6.24, 1.84, 8.15], [0.38, 8.68, 1.01], [7.78, 8.95, 1.33], [7.89, 4.86, 5.84], [3.04, 8.89, 4.96], [1.51, 0.48, 6.81], [8.46, 4.05, 9.44], [3.03, 5.57, 4.72], [5.25, 10.32, 2.93], [9.23, 1.85, 7.1], [6.94, 10.43, 5.81], [6.2, 7.57, 4.7], [2.06, 8.67, 8.71], [0.44, 5.3, 7.78], [7.6, 1.41, 0.38], [10.33, 10.22, 3.85]], "O": [[1.87, 2.5, 3.05], [1.72, 4.04, 8.85], [2.4, 1.59, 8.43], [9.4, 9.06, 2.43], [1.51, 4.6, 6.18], [1.35, 4.87, 3.69], [3.46, 9.12, 2.95], [2.84, 9.62, 6.89], [1.83, 1.34, 0.38], [7.43, 6.12, 4.11], [0.59, 9.54, 9.8], [1.81, 7.25, 4.87], [5.81, 0.69, 9.96], [7.84, 2.71, 2.04], [3.82, 3.13, 0.73], [9.32, 3.35, 5.46], [10.24, 8.38, 4.64], [7.61, 8.49, 5.68], [8.79, 10.28, 6.99], [7.4, 1.64, 6.29], [9.46, 8.02, 0.09], [8.83, 4.76, 0.69], [6.74, 3.65, 4.6], [6.25, 1.1, 4.11], [0.42, 9.28, 7.33], [7.52, 3.74, 7.56], [6.77, 3.07, 10.11], [4.95, 8.32, 0.52], [9.52, 4.88, 3.09], [4.5, 7.81, 8.2], [4.13, 0.45, 1.4], [10.68, 0.94, 8.35], [6.92, 5.64, 9.59], [5.19, 9.48, 5.0], [0.65, 7.08, 2.17], [5.77, 4.76, 1.55], [8.15, 1.31, 8.86], [9.56, 2.52, 10.69], [4.3, 7.11, 5.47], [9.53, 5.75, 9.07], [4.26, 5.12, 8.52], [10.62, 1.21, 5.68], [4.81, 2.19, 6.65], [4.56, 2.77, 9.03], [0.88, 3.89, 0.94], [1.54, 6.84, 8.16], [7.25, 8.81, 9.92], [10.06, 3.42, 8.19], [10.08, 2.18, 3.17], [6.8, 0.06, 1.67], [3.88, 0.95, 3.93], [1.6, 10.33, 4.67], [2.22, 8.08, 0.2], [3.49, 10.04, 9.49], [3.47, 6.3, 2.84], [6.44, 8.57, 2.97], [8.51, 0.17, 4.33], [6.0, 10.49, 7.61], [3.53, 5.72, 0.42], [6.53, 6.24, 6.59], [8.84, 7.99, 8.32], [3.86, 3.94, 3.67], [0.79, 10.3, 2.16], [7.51, 6.95, 1.12], [9.67, 6.12, 6.16], [4.18, 4.66, 6.13], [8.92, 10.57, 0.25], [2.29, 2.23, 5.91]], "Ti": [[8.21, 6.98, 9.84], [4.84, 6.26, 7.26], [9.94, 3.55, 1.68], [3.59, 7.44, 1.24]], "Zr": [[2.43, 0.71, 2.46], [7.5, 5.28, 2.18], [5.38, 9.29, 9.29], [9.38, 9.93, 9.06], [3.73, 1.25, 10.24], [0.8, 3.01, 4.69], [5.1, 4.48, 10.36], [8.12, 2.16, 3.98], [0.78, 2.42, 9.72], [2.77, 4.39, 1.9]]}}, "density": {"method": "The volume that VASP's r²SCAN+rVV10 gave after the learned potential's quench.", "known_error": "It was 4% from the measured density (root mean square) in 45 oxide glasses and dense films.", "g_per_cm3": 7.83}, "thermal_conductivity": {"method": "Calculated by the harmonic theory of Allen and Feldman, in r²SCAN+rVV10 without spin, by our plane-wave PAW DFT code. That relaxed the cell's atoms again at its volume, to 0.003 eV/Å, and found its force constants by perturbation theory, at 500 eV and Γ. They were interpolated to 4×4×4 wavevectors, with the long-ranged forces of the Born charges. A mode's diffusivity sums its couplings to the others by the heat flux, and we gave that sum's delta function a Gaussian's standard deviation of 1.1 meV, which is four spacings of the lower half of the modes. The modes have Bose–Einstein statistics, and the structure is frozen at every temperature. Anharmonicity, the long free paths of sound waves, any electrons' heat and a film's interfaces are left out.", "known_error": "It usually reads low, and it failed its check on films. For about 55 bulk oxide glasses at room temperature, it gave a median 0.8 of the measured value, and 0.65 to 1.1 for eight in ten. About a quarter of those were measured as diffusivities, which we multiplied by our own heat capacities. For 19 oxide and nitride films the median was 0.8 too, but that range was 0.5 to 1.6, and it predicted the changes between one laboratory's films no better than assuming none. In–Zn and In–Ga–Zn oxides read 0.45 to 0.75, and no oxide of Hf or Zr could be checked. Other temperatures are nearly unchecked, and the cold values can be much lower still, as Si₃N₄'s was at 100 K.", "at_300_k_w_per_m_k": 0.935, "along_x_y_and_z_at_300_k_w_per_m_k": [0.889, 0.948, 0.968], "by_temperature_w_per_m_k": {"100 K": 0.431, "150 K": 0.617, "200 K": 0.758, "250 K": 0.861, "300 K": 0.935, "400 K": 1.03, "500 K": 1.08, "600 K": 1.11}}, "dielectric_response": {"method": "Perturbation theory in r²SCAN+rVV10 by our DFT code, on a shifted 2×2×2 mesh, with the ions' part from the harmonic modes at Γ. One soft mode can dominate that part in a cell.", "known_error": "These weren't themselves checked against measurements. In 356 oxide cells both constants were a median 2% above those of a method in VASP, whose static constant erred by about 25% against measured oxides. That one was 1.6 to 1.8 times too high for five of nine films with much La or Zr, and only 0.4 to 0.6 of the four highest measured constants, those of Nb₂O₅, SrTa₂O₆, LaLuO₃ and a bismuth borate.", "electronic_dielectric_constant": 4.71, "static_dielectric_constant": 25.4, "mean_born_charges_e": {"Hf": 5.09, "O": -2.56, "Ti": 4.85, "Zr": 5.27}}, "run_times": ["r²SCAN+rVV10 relaxation, perturbation theory with a field and Allen–Feldman sums in our DFT code (102 atoms): 981 s on 16 vCPUs (AMD EPYC)."]}